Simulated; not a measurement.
{"formula": "BaCaFe4O8", "space_group": "P-31m", "property": "phonon spectrum", "method": {"name": "harmonic phonons by finite displacements in r²SCAN+U", "program": "The DFT code for the forces and phonopy 4.13 for the interpolation, with our own scripts for the force constants and sums", "known_error": "In our tests of r²SCAN on magnetic insulators, mostly with a U, the highest optical frequency at Γ, without any longitudinal shift, was typically 1% from the measured one and at worst 35% (17 crystals), and the entropy, which lacks the spins' part, up to 22% too low (4)."}, "notes": ["The force constants are from frozen waves at 4 distinct wavevectors, on a superlattice that is at least 10 Å across.", "The LO–TO splitting is from Born charges and ε∞ found by perturbation theory with PBEsol+U, on the crystal as relaxed in PBEsol+U, with a U of 3.5 eV on Fe, so the longitudinal modes and the highest frequency are less sure than the rest.", "The optical frequencies at Γ are without the shift of the longitudinal modes.", "The sums over the modes are given whether or not the crystal survives to each temperature, and leave out anharmonicity, thermal expansion and the spins' part.", "An instability between the calculated wavevectors could be missed, as could a weak one to a uniform strain.", "The Debye temperature is that of a Debye spectrum with the same mean frequency, and can lie far from the usual one, which rests on the sound waves.", "The dispersion's lines are in the reciprocal axes of the conventional cell, and run from Γ up to the wave that doubles the primitive cell. A point with * is interpolated, which is least sure for the lowest branches, and can make a real mode imaginary. At ζ = 0 the longitudinal modes have their shift for that direction.", "The remaining notes are on the crystal's structure and ground state.", "In our tests on oxides, the gap in r²SCAN with a U missed measured ones by 0.5 eV on average, and was about as often too wide as too narrow.", "r²SCAN+U can choose the wrong magnetic order, or give one to a crystal that really has none."], "structure": {"cell": {"a": 5.421, "c": 7.698}, "sites": [["Ba", "1a", 0, 0, 0], ["Ca", "1b", 0, 0, 0.5], ["Fe", "4h", "1/3", "2/3", 0.2402], ["O", "2c", "1/3", "2/3", 0], ["O", "6k", 0.3319, 0, 0.3029]], "relaxed_in": "r²SCAN+U (U = 2.5 eV on Fe)", "starting_structure": "a measured one from the Crystallography Open Database"}, "values": {"has_imaginary_modes": false, "highest_frequency_cm-1": 833, "optical_frequencies_at_gamma_cm-1": [65, 65, 99, 99, 107, 134, 134, 136, 184, 184, 196, 196, 242, 242, 246, 254, 254, 254, 270, 285, 285, 301, 316, 316, 359, 494, 520, 520, 525, 525, 573, 602, 602, 603, 603, 611, 666, 761, 804], "highest_longitudinal_frequency_at_gamma_cm-1": 824, "frequencies_at_zone_boundary_cm-1": {"A": [47, 47, 75, 75, 85, 85, 85, 125, 149, 149, 151, 153, 153, 194, 228, 228, 232, 232, 259, 259, 269, 269, 293, 300, 319, 321, 321, 345, 521, 521, 524, 524, 566, 578, 602, 602, 602, 602, 614, 661, 763, 833], "L": [60, 72, 79, 89, 97, 113, 118, 125, 142, 150, 156, 162, 180, 183, 190, 210, 220, 228, 239, 241, 247, 274, 287, 291, 310, 316, 325, 357, 491, 507, 518, 519, 548, 594, 594, 600, 622, 629, 670, 677, 778, 795], "M": [60, 71, 83, 84, 105, 107, 118, 131, 138, 164, 169, 178, 184, 186, 192, 199, 210, 213, 221, 243, 254, 260, 268, 300, 304, 333, 339, 353, 491, 509, 516, 522, 543, 593, 595, 607, 617, 620, 687, 690, 773, 786]}, "dispersion_cm-1": {"(ζ, 0, 0)": {"ζ = 0": [0, 0, 0, 65, 89, 99, 99, 107, 134, 134, 136, 184, 184, 196, 213, 242, 246, 254, 254, 254, 258, 270, 285, 285, 301, 316, 316, 359, 494, 520, 525, 525, 543, 573, 602, 603, 603, 611, 666, 691, 761, 804], "ζ = 1/4*": [48, 54, 74, 75, 101, 104, 113, 124, 133, 157, 161, 162, 164, 196, 202, 221, 223, 229, 234, 251, 258, 275, 277, 291, 304, 324, 327, 357, 493, 517, 523, 526, 535, 591, 595, 598, 609, 618, 678, 691, 766, 796], "ζ = 1/2": [60, 71, 83, 84, 105, 107, 118, 131, 138, 164, 169, 178, 184, 186, 192, 199, 210, 213, 221, 243, 254, 260, 268, 300, 304, 333, 339, 353, 491, 509, 516, 522, 543, 593, 595, 607, 617, 620, 687, 690, 773, 786]}, "(ζ, ζ, 0)": {"ζ = 0": [0, 0, 0, 65, 89, 99, 99, 107, 134, 134, 136, 184, 184, 196, 213, 242, 246, 254, 254, 254, 258, 270, 285, 285, 301, 316, 316, 359, 494, 520, 525, 525, 543, 573, 602, 603, 603, 611, 666, 691, 761, 804], "ζ = 1/3*": [63, 63, 86, 90, 95, 95, 121, 121, 142, 162, 170, 170, 188, 188, 190, 205, 217, 219, 219, 244, 244, 248, 291, 291, 310, 333, 333, 355, 499, 499, 512, 512, 551, 594, 605, 617, 617, 618, 685, 685, 779, 779], "ζ = 1/2": [60, 71, 83, 84, 105, 107, 118, 131, 138, 164, 169, 178, 184, 186, 192, 199, 210, 213, 221, 243, 254, 260, 268, 300, 304, 333, 339, 353, 491, 509, 516, 522, 543, 593, 595, 607, 617, 620, 687, 690, 773, 786]}, "(0, 0, ζ)": {"ζ = 0": [0, 0, 0, 65, 65, 99, 99, 117, 134, 134, 136, 184, 184, 196, 196, 242, 242, 252, 254, 254, 254, 285, 285, 301, 313, 316, 316, 359, 520, 520, 525, 525, 567, 573, 602, 602, 603, 603, 611, 666, 761, 824], "ζ = 1/4*": [32, 32, 58, 68, 68, 93, 93, 120, 142, 142, 144, 165, 165, 216, 216, 216, 236, 236, 257, 257, 277, 277, 283, 297, 317, 318, 318, 353, 520, 520, 525, 525, 566, 576, 602, 602, 603, 603, 612, 664, 762, 828], "ζ = 1/2": [47, 47, 75, 75, 85, 85, 85, 125, 149, 149, 151, 153, 153, 194, 228, 228, 232, 232, 259, 259, 269, 269, 293, 300, 319, 321, 321, 345, 521, 521, 524, 524, 566, 578, 602, 602, 602, 602, 614, 661, 763, 833]}}, "density_of_states": {"bin_width_cm-1": 50, "percent_of_modes": [1, 11, 11, 13, 12, 10, 7, 2, 0, 2, 9, 6, 7, 5, 0, 4, 1]}, "mean_frequency_cm-1": 333, "mean_frequency_by_element_cm-1": {"Ba": 79, "Ca": 222, "Fe": 278, "O": 406}, "debye_temperature_of_the_mean_frequency_K": 639, "widest_gap_cm-1": 129, "branch_groups": [{"branches": 27, "range_cm-1": [0, 339], "kinetic_energy_percent": {"O": 43, "Fe": 35, "Ba": 11, "Ca": 11}}, {"branches": 1, "range_cm-1": [345, 362], "kinetic_energy_percent": {"O": 66, "Fe": 28}}, {"branches": 12, "range_cm-1": [491, 691], "kinetic_energy_percent": {"O": 82, "Fe": 18}}, {"branches": 2, "range_cm-1": [761, 833], "kinetic_energy_percent": {"O": 93}}], "zero_point_energy_meV_per_atom": 62.0, "vibrational_free_energy_meV_per_atom": {"50 K": 62, "100 K": 60, "200 K": 48, "298 K": 29, "600 K": -66, "1000 K": -249}, "vibrational_entropy_J_per_K_mol_atoms": {"50 K": 1.9, "100 K": 6.3, "200 K": 15.1, "298 K": 22.3, "600 K": 37.4, "1000 K": 49.6}, "isochoric_heat_capacity_J_per_K_mol_atoms": {"50 K": 3.9, "100 K": 9.4, "200 K": 16.0, "298 K": 19.5, "600 K": 23.2, "1000 K": 24.3}, "isochoric_specific_heat_at_298_K_J_per_g_K": 0.517, "mean_on_site_force_constant_N_per_m": {"Ba": 64, "Ca": 130, "Fe": 350, "O": 201}, "rms_displacement_along_one_axis_at_298_K_Å": {"Ba": 0.107, "Ca": 0.081, "Fe": 0.076, "O": 0.104}, "rms_displacement_along_one_axis_at_0_K_Å": {"Ba": 0.042, "Ca": 0.047, "Fe": 0.04, "O": 0.063}, "rms_displacement_by_axis_at_298_K_Å": {"Ba": {"c": 0.087, "perpendicular to c": 0.115}, "Ca": {"c": 0.072, "perpendicular to c": 0.084}, "Fe": {"c": 0.081, "perpendicular to c": 0.074}, "O": {"c": 0.105, "perpendicular to c": 0.104}}}, "ground_state": {"method": "r²SCAN+U", "program": "dft", "energy_above_hull_meV_per_atom": 0, "magnetic_order": "antiferromagnetic"}, "notes_on_the_results": {"notes": ["The zone's boundary is listed only where a wave doubles the cell. The softest mode there has 75% of its kinetic energy on Ba and 17% on Fe, and moves the atoms mostly perpendicular to c. Ba moves furthest.", "The forces are those of its calculated antiferromagnetic order at 0 K."]}, "run_times": {"this_property": ["r²SCAN+U single point (14 atoms, 96 k-points, spin-polarised): 26 s on 4 vCPUs (AMD EPYC).", "r²SCAN+U single point, 44 runs (spin-polarised): from 17 s (14 atoms, 96 k-points) to 79 s (28 atoms, 48 k-points) on 16 vCPUs (AMD EPYC), summing to 26 min.", "PBEsol+U single point, 2 runs (14 atoms, spin-polarised): 13 s (48 k-points) and 27 s (245 k-points) on 4 vCPUs (AMD EPYC).", "PBEsol+U relaxation (14 atoms, 48 k-points, spin-polarised, 5 steps): 18 s on 4 vCPUs (AMD EPYC).", "PBEsol+U single point with band energies, 3 runs (14 atoms, 245 k-points, spin-polarised): from 10 s (bands at 19 k-points) to 13 s (bands at 77 k-points) on 16 vCPUs (AMD EPYC), summing to 36 s.", "PBEsol+U DFPT permittivity and Born charges with their ground state (14 atoms, 81 k-points, spin-polarised): 96 s on 16 vCPUs (AMD EPYC).", "phonopy, phonon spectrum and thermal properties from given force constants (14 atoms): 4 s on 4 vCPUs (AMD EPYC).", "phonopy, phonon density of states from given force constants (14 atoms): 3 s on 4 vCPUs (AMD EPYC).", "phonopy, phonon dispersion from given force constants (14 atoms): 2 s on 4 vCPUs (AMD EPYC).", "Together these used 7.5 vCPU-hours."]}}